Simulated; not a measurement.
{"formula": "Ba2GeSe4", "space_group": "P2_1/m", "property": "refractive index and optical absorption", "method": {"name": "r²SCAN+rVV10 by independent particles, moved to HSE06's gap, without excitons, local fields, phonons or spin–orbit coupling", "program": "dft", "known_error": "In our tests on 54 crystals with direct gaps over 1.2 eV, it missed the refractive index measured below the gap by 3% on average, while Abbe numbers were about a quarter too high, and absorption near the edge was often only half the measured."}, "notes": ["The onsets share the error of HSE06's gap. In our tests on 150 semiconductors to which it gave 1 to 4 eV, HSE06 missed the measured gap by 0.3 eV on average, and was up to about 1 eV too narrow in ionic ones.", "The remaining notes are on the crystal's structure and ground state.", "The gap in r²SCAN+rVV10 is typically 20 to 30% too narrow, by our tests."], "caution": "Some of these results are doubtful; see the notes after them.", "structure": {"cell": {"a": 7.001, "b": 7.081, "c": 9.173, "beta": 109.15}, "sites": [["Ba", "2e", 0.2135, 0.25, 0.0463], ["Ba", "2e", 0.2852, 0.25, 0.577], ["Ge", "2e", 0.7934, 0.25, 0.2111], ["Se", "2e", 0.5866, 0.25, 0.3681], ["Se", "2e", 0.6311, 0.25, 0.9409], ["Se", "4f", 0.0114, 0.5097, 0.2735]], "relaxed_in": "r²SCAN+rVV10", "starting_structure": "a measured one from the Crystallography Open Database"}, "values": {"refractive_index_at_long_wavelengths": 2.38, "electronic_permittivity": 5.67, "refractive_index_at_589_nm": 2.55, "refractive_index_at_589_nm_by_polarisation": {"nearly perpendicular to the bc plane": 2.5, "at 3° from c": 2.56, "along b": 2.59}, "birefringence_at_long_wavelengths": 0.06, "birefringence_at_589_nm": 0.095, "abbe_number": null, "onset_of_direct_absorption_at_1_per_μm_eV": 2.4, "onset_above_band_gap_eV": 0.05, "onset_of_direct_absorption_at_10_per_μm_eV": 3.26, "direct_absorption_at_589_nm_per_μm": 0, "efficiency_of_an_ideal_solar_cell_0.5_μm_thick_by_direct_absorption_percent": 13.7}, "ground_state": {"method": "r²SCAN+rVV10", "program": "dft", "energy_above_hull_meV_per_atom": 0, "magnetic_order": "none"}, "notes_on_the_results": {"notes": ["Every transition is moved up by 0.54 eV, which makes the least direct gap 2.35 eV, as in HSE06. That is also its band gap.", "The transition across r²SCAN+rVV10's least direct gap, at Γ, is allowed: its Kane energy 2|p|²/m is 1.49 eV, as a mean over polarisations.", "Some polarisation reaches 1 per μm at 2.35 eV, and at 2.93 eV all of them do, a spread of 0.58 eV. The first polarisation lies along b and the last at 23° from c, 90° apart.", "Up to 9 eV, the mean ε₂, smoothed, has a peak of 12 at 6.5 eV.", "The mean index rises by 0.1669 from 656 to 486 nm, for an Abbe number of 9.3, which doesn't count, since the crystal absorbs at or near those wavelengths.", "Sunlight (AM1.5G) offers 8.2 mA/cm² above the band gap of 2.35 eV, of which a film 500 nm thick on a mirror, with no reflection at its front, absorbs 7.3. With only the radiative loss of a perfect absorber with that gap, a film's efficiency would be 13.7%.", "Spin–orbit coupling, which is left out, narrows the band gap by 0.06 eV, and may move the onsets by as much."]}, "run_times": {"this_property": ["HSE06 single point (14 atoms, 24 k-points): 19 s on 16 vCPUs (AMD EPYC).", "r²SCAN+rVV10 single point with independent-particle optics, 2 runs (14 atoms, 48 k-points): 31 s (1 k-point for the optics, 47 empty bands) and 18 min (95 empty bands) on 4 vCPUs (AMD EPYC).", "Together these used 78 vCPU-minutes."]}}